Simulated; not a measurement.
{"formula": "Sr2CaRhO6", "space_group": "P2_1/c", "property": "Bader charges", "method": {"name": "r²SCAN, with Bader's analysis of the density", "program": "our DFT code", "known_error": "In our tests on over 100 crystals, our DFT code's and VASP's mean charges of an element differed by 0.01 e in the median, and by about 0.3 e at most, in perchlorates, where our DFT code's match a calculation with all the electrons."}, "notes": ["A Bader charge is not an oxidation state: in a salt it's usually smaller, and in an alloy it also counts how the atoms share the space.", "Our own script averages the atoms' charges, and gives any maximum of the density on a bond between two like atoms of a non-metal or metalloid to those atoms.", "The remaining notes are on the crystal's structure and ground state.", "r²SCAN can choose the wrong magnetic order, or give one to a crystal that really has none."], "caution": "The crystal's structure or ground state is in some doubt; see the notes after the results.", "structure": {"cell": {"a": 5.735, "b": 5.843, "c": 9.931, "beta": 124.85}, "sites": [["Sr", "4e", 0.26, 0.045, 0.75], ["Ca", "2a", 0, 0, 0], ["Rh", "2d", 0.5, 0, 0.5], ["O", "4e", 0.1938, 0.0223, 0.2718], ["O", "4e", 0.2701, 0.6895, 0.0391], ["O", "4e", 0.3582, 0.2306, 0.0441]], "relaxed_in": "r²SCAN", "starting_structure": "a calculated one from the Alexandria database"}, "values": {"mean_charges_e": {"Sr": 1.63, "Ca": 1.56, "Rh": 2.02, "O": -1.14}, "mean_basin_volumes_Å3": {"Sr": 16.5, "Ca": 10.9, "Rh": 9.5, "O": 13.9}}, "ground_state": {"method": "r²SCAN", "program": "our DFT code", "energy_above_hull_meV_per_atom": 0, "magnetic_order": "antiferromagnetic"}, "notes_on_the_results": {"notes": ["The remaining notes are on the crystal's structure and ground state.", "Without a U, the gap in r²SCAN of a compound with moments on an open d shell can be several times too narrow.", "The ground state leaves out spin–orbit coupling, which is strong on Rh, and can change or remove the moments, and with them the order and any gap."]}, "run_times": {"this_property": ["Our DFT code, r²SCAN single point with Bader charges (20 atoms, 150 k-points, spin-polarised): 49 s on 16 vCPUs (AMD EPYC)."]}}